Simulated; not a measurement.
{"formula": "CuPuF5", "space_group": "C2/c", "property": "magnetic ground state among collinear orders", "method": {"name": "r²SCAN", "program": "dft", "known_error": "On compounds of Ce, Yb and the actinides in our tests, it told rightly whether a magnet has a net moment or is an antiferromagnet in 29 of 41, and gave moments to 30 of 43 that have no magnetic order."}, "notes": ["The moments are spins alone, and a site's is that within a sphere whose radius is about 0.4 of its atom's shortest bond.", "A label such as F1 counts that element's sites, in the structure's order.", "The values with spin–orbit coupling rest on a further run, with no atom moved and the spins started along c. All the others leave it out. A small change in an actinide's spin doesn't show that the coupling matters little.", "The polarisation is averaged over about 0.1 eV.", "A partly filled 5f shell has several states in r²SCAN, and a calculation can end in one that is up to 0.1 eV per atom above the lowest, with another gap and another ranking of the magnetic orders.", "The moments on plutonium are the spins alone, without the orbital moment, which opposes the spin and is usually as large or larger. The real moments on plutonium, and their order, may be quite different, or they may vanish. With five 5f electrons plutonium's real moment is about 1 μB at most, and with six it is zero, so a larger spin here doesn't mean a larger real moment.", "Without a U, r²SCAN can turn an insulating oxide or halide with moments into a metal.", "r²SCAN can give a metal moments that are too large, or that the real one lacks, and can choose the wrong order."], "caution": "Some of these results are doubtful; see the notes after them.", "values": {"magnetic_order": "ferrimagnetic", "kind_of_order_is_decided_in_this_method": false, "net_moment_μB_per_formula_unit": 4.0, "magnetisation_T": 0.42, "site_moments_μB": {"Cu": -0.55, "Pu": 4.06, "F1": -0.05, "F3": -0.03}, "spin_polarisation_at_fermi_level_percent": 100, "whole_band_gap_of_the_insulating_spin_eV": 3.53, "with_spin_orbit": {"sizes_of_spin_moments_μB": {"Cu": 0.52, "Pu": 3.89}, "net_spin_moment_μB_per_formula_unit": 3.86}, "without_it_on_the_same_k_points": {"sizes_of_spin_moments_μB": {"Cu": 0.55, "Pu": 4.06}, "net_spin_moment_μB_per_formula_unit": 4.0}, "list_of_orders": [{"order": "spins opposed in all of the Cu–Pu pairs at 3.67 Å, none of the Pu–Pu pairs at 3.87 Å, none of the Cu–Pu pairs at 4.13 Å and all at 4.40 Å", "energy_meV_per_magnetic_atom": -7.3}, {"order": "the ground state's order (spins opposed in all of the Cu–Pu pairs at 3.67 Å, none of the Pu–Pu pairs at 3.87 Å, all of the Cu–Pu pairs at 4.13 Å and all at 4.40 Å)", "energy_meV_per_magnetic_atom": -7.2}, {"order": "spins opposed in all of the Cu–Pu pairs at 3.67 Å, all of the Pu–Pu pairs at 3.87 Å, half of the Cu–Pu pairs at 4.13 Å and none at 4.40 Å", "energy_meV_per_magnetic_atom": -3.8}, {"order": "parallel spins", "energy_meV_per_magnetic_atom": 0}]}, "structure": {"cell": {"a": 8.814, "b": 7.112, "c": 7.575, "beta": 111.34}, "sites": [["Cu", "4a", 0, 0, 0], ["Pu", "4e", 0, 0.4433, 0.25], ["F", "4e", 0, 0.1074, 0.25], ["F", "8f", 0.0124, 0.3238, 0.9656], ["F", "8f", 0.2322, 0.0372, 0.6163]], "relaxed_in": "r²SCAN", "starting_structure": "a calculated one from the Alexandria database"}, "ground_state": {"method": "r²SCAN", "program": "dft", "energy_above_hull_meV_per_atom": 76}, "notes_on_the_results": {"notes": ["By their coarse meshes of k-points, the list's energies can be several meV off.", "The magnetic order is undecided, since the lowest states are too close to rank with confidence. One of them has opposed spins and no net moment, and the values are for another. Spins are opposed in all of the Cu–Pu pairs at 3.68 Å and in none of the Cu–Cu pairs at 3.79 Å. The pairs that F bridges at over 140° are Cu–F–Pu at 4.13 Å (176°) and 4.39 Å (143°), all opposed.", "This is the lowest state found from 11 collinear starts. The list's distances and energies, per Cu or Pu atom, are from rougher runs with fewer k-points, on the structure relaxed from parallel spins. With the two compared states relaxed and with the full k-points, this state lies 9.7 meV per Cu or Pu atom below parallel spins. The order that is lowest in the list ends 2.1 meV per Cu or Pu atom above this one. The list leaves out further states, from −3.6 up.", "It is a half-metal, with its gap in the minority spin. r²SCAN puts the filled 5f levels of plutonium too high and the empty ones too low, which can close a gap, and then makes its magnetic order and spin polarisation unreliable.", "Spin–orbit coupling takes the ground state's density of states at the Fermi level from 0.68 to 0.87 per eV per atom. So large a change may come from a sharp peak, and is then unreliable."]}}